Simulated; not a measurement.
{"formula": "Ti3Co2Si4", "space_group": "C2/m", "property": "orbital make-up of the electronic states", "method": {"name": "r²SCAN, with Löwdin's projections of the states", "program": "our DFT code", "known_error": "In our tests on 61 crystals, our DFT code and VASP agreed within 0.05 eV on a centre and 1 point on a share nine times in ten, but another choice of orbitals often changes a share by 10 to 60% of itself, and typically moves a centre by 0.1 eV, or by 0.3 for an early metal's d and 0.7 for a metal's p."}, "notes": ["Our DFT code projects the states on free atoms' orbitals, made orthogonal by Löwdin's method, and our own script averages over energy, so counts and shares are approximate.", "A shell's centre is the mean energy of the middle 80% of its filled states, over all its element's atoms, and its marks are the means around their 10% and 90% points. Its count includes its share of the bonds, so a formally empty shell has one too.", "Energies are from the Fermi level, and states are counted down to −12 eV, or −17 for Ti 3d and Si 3p. A shell may have gaps between its marks, so its centre is a mean and needn't be a level. Weight in a distant band can pull a mark far out, and the centre too.", "Densities of states are of both spins, and are converged to about 5%, except beside narrow peaks and in dips. Those at the Fermi level are averaged over about 0.1 eV, so beside a steep edge they take in its tail.", "The rest of the states lies in shells that aren't named, such as most elements' outer s, or in no orbital, as between the atoms. Most metals' empty p shells aren't projected on, so their neighbours' counts and shares take in part of that weight.", "The remaining notes are on the crystal's structure and ground state.", "r²SCAN puts the magnetic metals Cr, Fe and Co too low in energy beside many of their compounds, so one that has been made can seem unstable, most of all where that element is among its competing phases.", "r²SCAN can give a metal moments that are too large, or that the real one lacks, and can choose the wrong order."], "values": {"filled_shells": {"Ti 3d": {"electrons_per_atom": 3.0, "centre_eV": -2.23, "lower_mark_eV": -5.9, "upper_mark_eV": -0.4}, "Co 3d": {"electrons_per_atom": 8.0, "centre_eV": -2.44, "lower_mark_eV": -4.4, "upper_mark_eV": -0.8}, "Si 3p": {"electrons_per_atom": 3.1, "centre_eV": -4.17, "lower_mark_eV": -7.8, "upper_mark_eV": -1.6}}, "states_at_the_fermi_level_per_eV_per_atom": 0.4, "mean_states_per_eV_per_atom_in_ranges_from_the_fermi_level": {"−1.5 to 0 eV": 0.62, "−0.3 to 0 eV": 0.49, "0 to 0.3 eV": 0.59, "0 to 1.5 eV": 0.72}, "shares_at_the_fermi_level_percent": {"Ti 3d": 57, "Co 3d": 27, "Si 3p": 9, "the rest": 7}, "states_at_the_fermi_level_per_eV_per_atom_of_its_element": {"Ti 3d": 0.68, "Co 3d": 0.49, "Si 3p": 0.081}}, "structure": {"cell": {"a": 9.428, "b": 3.809, "c": 7.232, "beta": 110.49}, "sites": [["Ti", "2a", 0, 0, 0], ["Ti", "4i", 0.3705, 0, 0.3095], ["Co", "4i", 0.316, 0, 0.6407], ["Si", "4i", 0.081, 0, 0.3995], ["Si", "4i", 0.2862, 0, 0.9292]], "relaxed_in": "r²SCAN", "starting_structure": "a calculated one from the Alexandria database"}, "ground_state": {"method": "r²SCAN", "program": "our DFT code", "energy_above_hull_meV_per_atom": 81, "magnetic_order": "antiferromagnetic"}, "notes_on_the_results": {"notes": ["Within 1.5 eV of the Fermi level the density of states, per eV and atom and averaged over about 0.1 eV, is highest (0.96) at the upper end of that range. Within 1.5 eV of the Fermi level it is lowest (0.40) at the Fermi level."]}, "run_times": {"this_property": ["Our DFT code, r²SCAN single point with density of states (18 atoms, 216 k-points, 1,360-point k-mesh for the density of states, spin-polarised): 2.3 min on 16 vCPUs (Intel Xeon)."]}}